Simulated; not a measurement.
{"formula": "Sc3InCN", "space_group": "P-3m1", "property": "Bader charges", "method": {"name": "r²SCAN, with Bader's analysis of the density", "program": "our DFT code", "known_error": "In our tests on over 100 crystals, our DFT code's and VASP's mean charges of an element differed by 0.01 e in the median, and by about 0.3 e at most, in perchlorates, where our DFT code's match a calculation with all the electrons."}, "notes": ["Sites are numbered by element in the order of the structure's list, and are given only where an element's atoms differ by 0.05 e or more.", "A Bader charge is not an oxidation state: in a salt it's usually smaller, and in an alloy it also counts how the atoms share the space.", "Our own script averages the atoms' charges, and gives any maximum of the density on a bond between two like atoms of a non-metal or metalloid to those atoms.", "Electrons between the atoms, as in an electride, count as an atom's unless the density has a maximum there."], "caution": "The crystal's structure or ground state is in some doubt; see the notes after the results.", "values": {"mean_charges_e": {"Sc": 1.68, "In": -0.98, "C": -2.08, "N": -1.97}, "charges_of_unlike_sites_e": {"Sc1": 1.8, "Sc2": 1.77, "Sc3": 1.64, "Sc4": 1.61}, "mean_basin_volumes_Å3": {"Sc": 10.5, "In": 32.3, "C": 17.1, "N": 15.1}}, "structure": {"cell": {"a": 3.277, "c": 20.619}, "sites": [["Sc", "1a", 0, 0, 0], ["Sc", "1b", 0, 0, 0.5], ["Sc", "2d", "1/3", "2/3", 0.1199], ["Sc", "2d", "1/3", "2/3", 0.3754], ["In", "2c", 0, 0, 0.244], ["C", "2d", "1/3", "2/3", 0.57], ["N", "2d", "1/3", "2/3", 0.9357]], "relaxed_in": "r²SCAN", "starting_structure": "a calculated one from the Open Quantum Materials Database"}, "ground_state": {"method": "r²SCAN", "program": "our DFT code", "energy_above_hull_meV_per_atom": 83, "magnetic_order": "ferromagnetic"}, "notes_on_the_results": {"notes": ["The remaining notes are on the crystal's structure and ground state.", "DFT often gives a metal weak moments that the real one lacks, so this one's may not be real."]}, "run_times": {"this_property": ["Our DFT code, r²SCAN single point with Bader charges (12 atoms, 450 k-points, spin-polarised): 24 s on 16 vCPUs (Intel Xeon)."]}}